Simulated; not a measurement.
{"formula": "CsZnPuCl6", "space_group": "P312", "property": "magnetic ground state among collinear orders", "method": {"name": "r²SCAN+U (U = 1 eV on Pu)", "program": "dft", "known_error": "Our tests don't give its error for the magnetic order of a compound of Np or Pu, and it can choose the wrong order, or give one to a crystal that really has none."}, "notes": ["The moments are spins alone, and a site's is that within a sphere whose radius is about 0.4 of its atom's shortest bond.", "The values with spin–orbit coupling rest on a further run, with no atom moved and the spins started along c. All the others leave it out. A small change in an actinide's spin doesn't show that the coupling matters little.", "The moments on plutonium are the spins alone, without the orbital moment, which opposes the spin and is usually as large or larger. The real moments on plutonium, and their order, may be quite different, or they may vanish. With five 5f electrons plutonium's real moment is about 1 μB at most, and with six it is zero, so a larger spin here doesn't mean a larger real moment.", "With spin–orbit coupling a gap in r²SCAN+U is usually too narrow, so it needn't be nearer the real one than the gap without."], "caution": "Some of these results are doubtful; see the notes after them.", "structure": {"cell": {"a": 6.819, "c": 7.749}, "sites": [["Cs", "1a", 0, 0, 0], ["Zn", "1d", "1/3", "2/3", 0.5], ["Pu", "1f", "2/3", "1/3", 0.5], ["Cl", "6l", 0.0285, 0.3835, 0.3118]], "relaxed_in": "r²SCAN+U (U = 1 eV on Pu)", "starting_structure": "a calculated one from the Alexandria database"}, "values": {"magnetic_order": "ferromagnetic", "kind_of_order_is_decided_in_this_method": false, "net_moment_μB_per_formula_unit": 5.0, "magnetisation_T": 0.19, "site_moments_μB": {"Pu": 4.72}, "with_spin_orbit": {"sizes_of_spin_moments_μB": {"Pu": 4.56}, "net_spin_moment_μB_per_formula_unit": 4.86}, "without_it_on_the_same_k_points": {"sizes_of_spin_moments_μB": {"Pu": 4.72}, "net_spin_moment_μB_per_formula_unit": 5.0}, "list_of_orders": [{"order": "parallel spins", "energy_meV_per_magnetic_atom": 0}, {"order": "spins opposed in 2/3 of the Pu–Pu pairs at 6.82 Å and none at 7.75 Å", "energy_meV_per_magnetic_atom": 0.1}, {"order": "spins opposed in none of the Pu–Pu pairs at 6.82 Å and all at 7.75 Å", "energy_meV_per_magnetic_atom": 0.1}, {"order": "spins opposed in 2/3 of the Pu–Pu pairs at 6.82 Å and all at 7.75 Å", "energy_meV_per_magnetic_atom": 0.1}]}, "ground_state": {"method": "r²SCAN+U", "program": "dft", "energy_above_hull_meV_per_atom": 55}, "notes_on_the_results": {"notes": ["By their coarse meshes of k-points, the list's energies can be several meV off.", "The lowest orders that were compared lie within 1 meV per magnetic atom of each other, so in this method the crystal would order only below about 10 K, if at all, unless other pairs of spins couple more strongly.", "The magnetic order is undecided, since the lowest states are too close to rank with confidence. One of them has opposed spins and no net moment, and the values are for another.", "This is the lowest state found from six collinear starts. The list's distances and energies, per Pu, are from rougher runs with fewer k-points, on the structure relaxed from parallel spins. With the full k-points, and relaxed only where that promised a gain, the best other state lies within 0.1 meV per Pu of it.", "An order of the f orbitals strains the crystal by up to 0.2% and shifts atoms by up to 0.02 Å, which is averaged out in the structure that is given.", "The electrons with a U may settle in several states, and this is the lowest that a search found in this cell. The orbitals with a U have less symmetry than the starting structure, and the atoms were free to follow. A run that starts from free atoms' orbitals, with high parallel spins, ends instead in a metal. That lies 55 meV per atom above the lowest state that a search of the orbitals finds, with both on a starting guess that a learned potential had relaxed and DFT hadn't."]}}